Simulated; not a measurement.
{"formula": "Gd2CuO4", "space_group": "I4/mmm", "property": "phonon spectrum", "method": {"name": "harmonic phonons by finite displacements in r²SCAN", "program": "The DFT code for the forces and phonopy 4.13 for the interpolation, with our own scripts for the force constants and sums", "known_error": "Our tests against measurement had no spectrum whose electrons changed their state."}, "notes": ["Wavevectors q are in the reciprocal axes of the conventional cell.", "The remaining notes are on the crystal's structure and ground state.", "A real form can lie above another if it is made at high pressure or temperature. DFT can also misrank two forms, as r²SCAN puts rutile above anatase, and hcp Co above bcc.", "Without a U, r²SCAN can turn an insulating oxide or halide with moments into a metal.", "r²SCAN can choose the wrong magnetic order in a metal."], "caution": "Some of these results are doubtful; see the notes after them.", "structure": {"cell": {"a": 3.878, "c": 11.874}, "sites": [["Gd", "4e", 0, 0, 0.3499], ["Cu", "2a", 0, 0, 0], ["O", "4c", 0, 0.5, 0], ["O", "4d", 0, 0.5, 0.25]], "relaxed_in": "r²SCAN", "starting_structure": "a calculated one from the Materials Project"}, "values": {"has_imaginary_modes": null, "highest_frequency_cm-1": null, "mean_frequency_cm-1": null, "zero_point_energy_meV_per_atom": null, "vibrational_entropy_J_per_K_mol_atoms": null, "isochoric_heat_capacity_J_per_K_mol_atoms": null}, "ground_state": {"method": "r²SCAN", "program": "dft", "energy_above_hull_meV_per_atom": 9, "magnetic_order": "antiferromagnetic"}, "notes_on_the_results": {"notes": ["The spectrum isn't settled, since shifts of the atoms by about 0.003 Å changed the energy or the moments by more than harmonic forces allow.", "So the following numbers, which the forces give all the same, don't count as values. They may be far off, and show neither that the crystal is stable nor that it would distort. They were found by frozen waves at 4 distinct wavevectors, interpolated by phonopy from a superlattice that is at least 7 Å across. The lowest mode is 106i cm⁻¹ at q = (1/2, 1/2, 0).", "At Γ the 18 optical modes run from 111 to 554 cm⁻¹. The whole spectrum's top is 604 cm⁻¹.", "On the zone's boundary, where a wave doubles the cell, the lowest mode at each point is 106i cm⁻¹ at q = (1/2, 1/2, 0), 47 cm⁻¹ at q = (0, 0, 1) and 95 cm⁻¹ at q = (1/2, 0, 1/2).", "With every imaginary mode, which is 0.6% of all, taken as a real one of the same size, the sums over the zone give a mean frequency of 288 cm⁻¹, a zero-point energy of 53.6 meV per atom, and at 298 K an entropy of 23.9 and a heat capacity of 20.7 J/(K·mol of atoms).", "The remaining notes are on the crystal's structure and ground state.", "Another structure of this formula, one from the Materials Project in space group Cmce, lies 9 meV per atom below the crystal."]}, "run_times": {"this_property": ["r²SCAN single point (7 atoms, 1,176 k-points, spin-polarised): 2.4 min on 4 vCPUs (Intel Xeon).", "r²SCAN single point, 19 runs (spin-polarised): from 70 s (7 atoms, 1,176 k-points) to 9.1 min (14 atoms, 588 k-points) on 16 vCPUs, summing to 86 min.", "r²SCAN single point, 4 runs (14 atoms, 588 k-points, spin-polarised): 5.0 to 24 min each on 32 vCPUs, summing to 41 min.", "phonopy, phonon spectrum and thermal properties from given force constants (7 atoms): 2 s on 4 vCPUs (AMD EPYC).", "Together these used 45 vCPU-hours."]}}